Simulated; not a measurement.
{"formula": "Mg4NbPt5", "space_group": "P4/mmm", "property": "Bader charges", "method": {"name": "r²SCAN, with Bader's analysis of the density", "program": "our DFT code", "known_error": "In our tests on over 100 crystals, our DFT code's and VASP's mean charges of an element differed by 0.01 e in the median, and by about 0.3 e at most, in perchlorates, where our DFT code's match a calculation with all the electrons."}, "notes": ["Sites are numbered by element in the order of the structure's list, and are given only where an element's atoms differ by 0.05 e or more.", "A Bader charge is not an oxidation state: in a salt it's usually smaller, and in an alloy it also counts how the atoms share the space.", "Our own script averages the atoms' charges, and gives any maximum of the density on a bond between two like atoms of a non-metal or metalloid to those atoms.", "Electrons between the atoms, as in an electride, count as an atom's unless the density has a maximum there.", "The values leave out spin–orbit coupling."], "values": {"mean_charges_e": {"Mg": 1.62, "Nb": 1.26, "Pt": -1.55}, "charges_of_unlike_sites_e": {"Pt1": -1.61, "Pt2": -1.4, "Pt3": -1.65}, "mean_basin_volumes_Å3": {"Mg": 5.1, "Nb": 13.1, "Pt": 24.5}}, "structure": {"cell": {"a": 2.924, "c": 18.266}, "sites": [["Mg", "2g", 0, 0, 0.207], ["Mg", "2g", 0, 0, 0.4021], ["Nb", "1a", 0, 0, 0], ["Pt", "1d", 0.5, 0.5, 0.5], ["Pt", "2h", 0.5, 0.5, 0.1044], ["Pt", "2h", 0.5, 0.5, 0.304]], "relaxed_in": "r²SCAN", "starting_structure": "a calculated one from the Alexandria database"}, "ground_state": {"method": "r²SCAN", "program": "our DFT code", "energy_above_hull_meV_per_atom": 13, "magnetic_order": "none"}, "run_times": {"this_property": ["Our DFT code, r²SCAN single point with Bader charges (10 atoms, 576 k-points): 20 s on 4 vCPUs (AMD EPYC)."]}}